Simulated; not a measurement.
{"formula": "Ba2YPd4Sn3", "space_group": "P-4m2", "property": "orbital make-up of the electronic states", "method": {"name": "r²SCAN, with Löwdin's projections of the states", "program": "our DFT code", "known_error": "In our tests on 61 crystals, our DFT code and VASP agreed within 0.05 eV on a centre and 1 point on a share nine times in ten, but another choice of orbitals often changes a share by 10 to 60% of itself, and typically moves a centre by 0.1 eV, or by 0.3 for an early metal's d and 0.7 for a metal's p."}, "notes": ["Our DFT code projects the states on free atoms' orbitals, made orthogonal by Löwdin's method, and our own script averages over energy, so counts and shares are approximate.", "A shell's centre is the mean energy of the middle 80% of its filled states, over all its element's atoms, and its marks are the means around their 10% and 90% points. Its count includes its share of the bonds, so a formally empty shell has one too.", "Energies are from the Fermi level, and states are counted down to −12 eV, or −17 for Ba 5p, Y 4d, Sn 5s and Sn 5p. A shell may have gaps between its marks, so its centre is a mean and needn't be a level. Weight in a distant band can pull a mark far out, and the centre too.", "Densities of states are of both spins, and are converged to about 5%, except beside narrow peaks and in dips. Those at the Fermi level are averaged over about 0.1 eV, so beside a steep edge they take in its tail.", "The rest of the states lies in shells that aren't named, such as most elements' outer s, or in no orbital, as between the atoms. Most metals' empty p shells aren't projected on, so their neighbours' counts and shares take in part of that weight.", "The empty d shell of Ba is projected on for the shares, and not for the counts.", "The d shells of Ba and Y are wide enough to take in part of the neighbours' states, so their weight in the filled states and at the Fermi level can be too high.", "These states are calculated without spin–orbit coupling, which would split Ba 5p and Sn 5p."], "structure": {"cell": {"a": 4.723, "c": 11.28}, "sites": [["Ba", "2g", 0, 0.5, 0.2667], ["Y", "1a", 0, 0, 0], ["Pd", "1c", 0.5, 0.5, 0.5], ["Pd", "1d", 0, 0, 0.5], ["Pd", "2g", 0, 0.5, 0.8577], ["Sn", "1b", 0.5, 0.5, 0], ["Sn", "2g", 0, 0.5, 0.6153]], "relaxed_in": "r²SCAN", "starting_structure": "a calculated one from the Alexandria database"}, "values": {"filled_shells": {"Ba 5p": {"electrons_per_atom": 6.0, "centre_eV": -13.59, "lower_mark_eV": -13.7, "upper_mark_eV": -13.1}, "Y 4d": {"electrons_per_atom": 2.0, "centre_eV": -2.29, "lower_mark_eV": -5.7, "upper_mark_eV": -0.3}, "Pd 4d": {"electrons_per_atom": 9.4, "centre_eV": -3.15, "lower_mark_eV": -4.0, "upper_mark_eV": -2.1}, "Sn 5s": {"electrons_per_atom": 1.5, "centre_eV": -7.46, "lower_mark_eV": -8.4, "upper_mark_eV": -2.8}, "Sn 5p": {"electrons_per_atom": 3.1, "centre_eV": -2.42, "lower_mark_eV": -4.4, "upper_mark_eV": -0.3}}, "states_at_the_fermi_level_per_eV_per_atom": 0.52, "mean_states_per_eV_per_atom_in_ranges_from_the_fermi_level": {"−1.5 to 0 eV": 0.53, "−0.3 to 0 eV": 0.56, "0 to 0.3 eV": 0.55, "0 to 1.5 eV": 0.53}, "shares_at_the_fermi_level_percent": {"Sn 5p": 38, "Ba 5d": 21, "Pd 4d": 17, "Y 4d": 11, "Sn 5s": 2, "the rest": 11}, "states_at_the_fermi_level_per_eV_per_atom_of_its_element": {"Ba 5d": 0.55, "Y 4d": 0.59, "Pd 4d": 0.22, "Sn 5s": 0.04, "Sn 5p": 0.66}}, "ground_state": {"method": "r²SCAN", "program": "our DFT code", "energy_above_hull_meV_per_atom": 68, "magnetic_order": "none"}, "notes_on_the_results": {"notes": ["Within 1.5 eV of the Fermi level the density of states, per eV and atom and averaged over about 0.1 eV, is highest (0.79) at −0.35 eV. It stays above half of that from −1.23 to +1.38 eV. Within 1.5 eV of the Fermi level it is lowest (0.24) at the upper end of that range."]}, "run_times": {"this_property": ["Our DFT code, r²SCAN single point with density of states, 2 runs (10 atoms, 256 k-points, 1,176-point k-mesh for the density of states): 46 to 53 s each on 16 vCPUs (AMD EPYC).", "Of these, the runs added for the analysis of the shells (methods run: r²SCAN) used 14 vCPU-minutes.", "Of these, the runs added for the analysis of the Fermi level (methods run: r²SCAN) used 12 vCPU-minutes.", "A calculation may also rest on runs that weren't added for it."]}}